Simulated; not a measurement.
{"formula": "MgAu3Zn4", "space_group": "Immm", "property": "Bader charges", "method": {"name": "r²SCAN, with Bader's analysis of the density", "program": "our DFT code", "known_error": "In our tests on over 100 crystals, our DFT code's and VASP's mean charges of an element differed by 0.01 e in the median, and by about 0.3 e at most, in perchlorates, where our DFT code's match a calculation with all the electrons."}, "notes": ["Sites are numbered by element in the order of the structure's list, and are given only where an element's atoms differ by 0.05 e or more.", "A Bader charge is not an oxidation state: in a salt it's usually smaller, and in an alloy it also counts how the atoms share the space.", "Our own script averages the atoms' charges, and gives any maximum of the density on a bond between two like atoms of a non-metal or metalloid to those atoms.", "Electrons between the atoms, as in an electride, count as an atom's unless the density has a maximum there.", "The values leave out spin–orbit coupling."], "values": {"mean_charges_e": {"Mg": 1.63, "Au": -1.02, "Zn": 0.36}, "charges_of_unlike_sites_e": {"Au1": -1.14, "Au2": -0.96}, "mean_basin_volumes_Å3": {"Mg": 5.5, "Au": 22.9, "Zn": 13.0}}, "structure": {"cell": {"a": 3.62, "b": 4.148, "c": 16.762}, "sites": [["Mg", "2a", 0, 0, 0], ["Au", "2c", 0.5, 0.5, 0], ["Au", "4j", 0.5, 0, 0.1368], ["Zn", "4i", 0, 0, 0.2536], ["Zn", "4j", 0.5, 0, 0.3771]], "relaxed_in": "r²SCAN", "starting_structure": "a calculated one from the Alexandria database"}, "ground_state": {"method": "r²SCAN", "program": "our DFT code", "energy_above_hull_meV_per_atom": 33, "magnetic_order": "none"}, "notes_on_the_results": {"notes": ["The remaining notes are on the crystal's structure and ground state.", "The crystal's relaxation began in space group C2/m with 8 atoms in the primitive cell, and ended within 0.03 Å of the higher symmetry of space group Immm."]}, "run_times": {"this_property": ["Our DFT code, r²SCAN single point with Bader charges (8 atoms, 675 k-points): 14 s on 16 vCPUs (AMD EPYC)."]}}